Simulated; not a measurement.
{"formula": "YMg11Rh", "space_group": "C2/m", "property": "plasma frequency and Fermi velocity", "method": {"name": "r²SCAN", "program": "The DFT code and BoltzTraP2 26.3.1", "known_error": "In our tests on 28 metals, its plasma frequencies missed the measured ones by 13% in the median and were mostly too high, most of all in the magnets Fe and FeSn, at 1.7 and 2.6 times the measured."}, "notes": ["BoltzTraP2 interpolated the bands from 4824 irreducible k-points. The sums over the Fermi surface are at 300 K, without spin–orbit coupling. The plasma frequency is Drude's, unscreened. All electrons are taken to have one mean free path λ, which isn't calculated. Correlations that make electrons heavier are left out."], "structure": {"cell": {"a": 5.69, "b": 14.172, "c": 7.606, "beta": 111.55}, "sites": [["Y", "2a", 0, 0, 0], ["Mg", "2c", 0, 0, 0.5], ["Mg", "4e", 0.25, 0.25, 0], ["Mg", "8j", 0.0944, 0.3983, 0.2197], ["Mg", "8j", 0.1986, 0.1657, 0.3605], ["Rh", "2d", 0, 0.5, 0.5]], "relaxed_in": "r²SCAN", "starting_structure": "a calculated one from the Alexandria database"}, "values": {"plasma_frequency_eV": 4.13, "rms_fermi_velocity_1e5_m_per_s": 5.04, "resistivity_times_mean_free_path_1e-16_ohm_m2": 15.9, "lowest_plasma_frequency_eV": 4.01, "highest_plasma_frequency_eV": 4.21, "resistivity_times_mean_free_path_along_best_axis_1e-16_ohm_m2": 15.4, "resistivity_times_mean_free_path_along_worst_axis_1e-16_ohm_m2": 16.3}, "ground_state": {"method": "r²SCAN", "program": "dft", "energy_above_hull_meV_per_atom": 36, "magnetic_order": "none"}, "notes_on_the_results": {"notes": ["The plasma frequency is 4.21 eV at 3° from the normal to the bc plane, 4.17 at 3° from c and 4.01 along b, with a root mean square of 4.13. On their own k-mesh, these sums have 0.56 states per eV and atom at the Fermi level.", "The resistivity times λ is 15.4 × 10⁻¹⁶ Ω m² at 16° from the normal to the bc plane, 16.1 at 16° from c and 16.3 along b, with a harmonic mean of 15.9."]}, "run_times": {"this_property": ["r²SCAN single point with band energies, 11 runs (13 atoms, 192 k-points): from 10 s (bands at 97 k-points) to 58 s (bands at 1,646 k-points) on 16 vCPUs (AMD EPYC), summing to 5.5 min.", "BoltzTraP2, band interpolation and Boltzmann transport, 4 runs (13 atoms, 8 bands): from 3 s (97 irreducible k-points) to 18 s (1,646 irreducible k-points) on 4 vCPUs (AMD EPYC), summing to 31 s.", "BoltzTraP2, band interpolation and Boltzmann transport (13 atoms, 8 bands, 4,824 irreducible k-points): 70 s on 32 vCPUs (AMD EPYC).", "Together these used 2.1 vCPU-hours."]}}